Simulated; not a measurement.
{"formula": "La2Al2Sn", "space_group": "Cmcm", "property": "Mössbauer parameters", "of": {"nucleus": "119Sn"}, "method": {"name": "r²SCAN", "program": "dft", "known_error": "In our tests its isomer shifts missed 27 measured ones by 0.12 mm/s on average, and its splittings were typically a quarter off, and too large for tin(II)."}, "notes": ["The parameters are for atoms at rest. Velocities are for the γ ray of 23.87 keV. The splitting has the sign of eQVzz, for the excited level's tabulated quadrupole moment Q of −132 mb (Stone, IAEA, INDC(NDS)-0833, 2021).", "The hyperfine field rests on the calculated magnetic order, leaves out its orbital and dipolar parts, and isn't given as a value. At Sb in Pd₂MnSb it was 15% too large (Phys. Rev. C 13, OSTI 7362589).", "The isomer shift is against CaSnO₃ or SnO₂, from the density at the nucleus by a straight line that is fitted to the measured shifts of 27 sites. How well it ranks similar crystals hasn't been tested.", "Spin–orbit coupling is left out, which can move the gradients at and beside Sn. In our tests it moved some heavy elements' by next to nothing, and Bi's in Bi₂Se₃ by over half.", "The gradients are those of the magnetic state, whose order, uneven filling of the orbitals or slight distortion can give a site a gradient or an asymmetry that the structure's symmetry forbids.", "The remaining notes are on the crystal's structure and ground state.", "r²SCAN can give a metal moments that are too large, or that the real one lacks, and can choose the wrong order."], "caution": "The crystal's structure or ground state is in some doubt; see the notes after the results.", "structure": {"cell": {"a": 4.445, "b": 27.648, "c": 4.58}, "sites": [["La", "4c", 0, 0.07, 0.25], ["La", "4c", 0, 0.7037, 0.25], ["Al", "4c", 0, 0.3859, 0.25], ["Al", "4c", 0, 0.4778, 0.25], ["Sn", "4c", 0, 0.8283, 0.25]], "relaxed_in": "r²SCAN", "starting_structure": "a calculated one, made by putting other elements into a structure from the Materials Project or the Crystallography Open Database and relaxing it with the learned potential PET-OMat"}, "values": {"sites": {"Sn": {"isomer_shift_mm_per_s": 1.81, "quadrupole_splitting_mm_per_s": 0.56, "Vzz_1e21_V_per_m2": -6.65, "asymmetry": 0.22, "Vzz_axis": "along c", "contact_hyperfine_field_T": null}}}, "ground_state": {"method": "r²SCAN", "program": "dft", "energy_above_hull_meV_per_atom": 3, "magnetic_order": "antiferromagnetic", "kind_of_order_is_decided_in_this_method": false}, "notes_on_the_results": {"notes": ["At Sn the calculation gives a contact hyperfine field of size 6.8 T.", "By Löwdin's projections, Sn's valence shell holds 1.28 s and 3.04 p electrons, of which the p orbital along the axis of Vzz holds 1.09 electrons, and the two across it 0.98 each on average. These counts move charge from anions to cations, so they compare only between sites with like neighbours, and to about 0.03 electron. In our tests an imbalance of under 0.2 electron followed the gradient poorly. In a few test crystals an s electron was worth about +3.6 mm/s of shift, and a p electron −0.4.", "The remaining notes are on the crystal's structure and ground state.", "The magnetic order is undecided, since the lowest states are too close to rank with confidence."]}, "run_times": {"this_property": ["r²SCAN single point with electric field gradients, 2 runs (20 atoms, spin-polarised): 2.9 min (162 k-points) and 3.0 min (336 k-points) on 16 vCPUs (AMD EPYC).", "r²SCAN single point (20 atoms, 216 k-points, spin-polarised): 3.5 min on 16 vCPUs (AMD EPYC).", "Together these used 2.5 vCPU-hours."]}}